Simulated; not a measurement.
{"formula": "Y2Ru3Rh", "space_group": "R-3m", "property": "relaxed structure and formation energy", "method": {"name": "r²SCAN", "program": "dft", "known_error": "On alloys and other crystals with few anions or none in our tests, it missed measured formation enthalpies by 0.05 eV per atom and volumes by 1.5% on average. Its competing phases and elements may have used any of our builds. Put on one zero, their energies agreed within 0.13 meV per atom in nine of ten, but about one magnetic run in fifty ended in another state."}, "notes": ["A learned potential took the relaxation's first steps, and DFT finished it. No distortion of lower symmetry was looked for, except any that an order of spins or orbitals brings, so the crystal may be unstable against one.", "The hull is built from a list of measured and predicted phases of these elements, in the same method. Most of those were relaxed by a learned potential and then loosely by DFT, which in a few left the potential's cell as it was.", "In our tests the cohesive energies of 22 transition metals missed by 0.4 eV per atom on average, and a compound carries its elements' errors in proportion.", "The states at the Fermi level are averaged over about 0.1 eV.", "The formation energy is relative to hcp Y (ferromagnetic in r²SCAN, unlike the real metal; the moments lower that metal by about 40 meV per Y atom), hcp Ru and fcc Rh.", "Our list of phases has no other structure of this formula, so none was compared."], "values": {"formation_energy_eV_per_atom": -0.423, "energy_above_hull_meV_per_atom": 26, "cohesive_energy_eV_per_atom": 5.85, "band_gap_eV": 0.0, "states_at_fermi_level_per_eV_per_atom": 0.79, "unenhanced_sommerfeld_coefficient_mJ_per_K2_per_mol_of_atoms": 1.86, "density_g_per_cm3": 9.16, "volume_Å3_per_atom": 17.63, "magnetic_order": "none", "dimensions_of_bonding": 3, "is_polar": false, "nearest_neighbours_Å": {"Ru–Ru": 2.6, "Ru–Rh": 2.71, "Y–Rh": 3.06}, "neighbours": {"Y": "3 Rh at 3.06 Å, 9 Ru (6 at 3.08 and 3 at 3.24 Å) and 4 Y (3 at 3.24 and 1 at 3.31 Å)", "Ru": "4 Ru at 2.60 Å, 2 Rh at 2.71 Å and 6 Y (4 at 3.08 and 2 at 3.24 Å) [icosahedron]", "Rh": "6 Ru at 2.71 Å and 6 Y at 3.06 Å [icosahedron]"}, "lowest_mixture_of_other_formulas": [{"formula": "YRu2", "space_group": "P6_3/mmc", "share_of_atoms": 0.5, "formation_energy_eV_per_atom": -0.314, "structure_is_from": "the Materials Project"}, {"formula": "YRh", "space_group": "Pm-3m", "share_of_atoms": 0.333, "formation_energy_eV_per_atom": -0.874, "structure_is_from": "the Materials Project"}, {"formula": "Ru", "share_of_atoms": 0.167}], "energy_above_that_mixture_meV_per_atom": 26}, "structure": {"cell": {"a": 5.196, "c": 13.575}, "sites": [["Y", "6c", 0, 0, 0.3782], ["Ru", "9d", 0.5, 0, 0.5], ["Rh", "3a", 0, 0, 0]], "relaxed_in": "r²SCAN", "before_relaxation": {"source": "a calculated one from the Alexandria database", "space_group": "R-3m", "cell": {"a": 5.249, "c": 13.6}, "sites": [["Y", "6c", 0, 0, 0.3778], ["Ru", "9d", 0.5, 0, 0.5], ["Rh", "3a", 0, 0, 0]]}}, "notes_on_the_results": {"notes": ["No lower state came from starting with parallel or opposed spins."]}, "run_times": {"relaxation_and_ground_state": ["The learned potential PET-MAD, first guess at the structure, which DFT may not use (6 atoms): 10 s on 4 vCPUs (Intel Xeon).", "r²SCAN single point, 16 runs: from 5 s (6 atoms, 7×7×7 k-mesh, light settings) to 36 s (6 atoms, 7×7×7 k-mesh, spin-polarised, light settings) on 4 vCPUs (AMD EPYC), summing to 3.6 min.", "r²SCAN single point, 3 runs (12 atoms, spin-polarised, light settings): from 18 s (216 k-points) to 29 s (200 k-points) on 16 vCPUs (AMD EPYC), summing to 71 s.", "r²SCAN relaxation (6 atoms, 7×7×7 k-mesh, 4 steps): 11 s on 4 vCPUs (AMD EPYC).", "r²SCAN relaxation (6 atoms, 1,024 k-points, 5 steps): 9 s on 16 vCPUs (AMD EPYC).", "r²SCAN single point with band energies (6 atoms, 432 k-points, bands at 209 k-points): 17 s on 4 vCPUs (AMD EPYC).", "Together these used 38 vCPU-minutes."]}}